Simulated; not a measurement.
{"formula": "BaSrTe4", "space_group": "P4/nbm", "property": "Seebeck coefficient against doping and temperature", "of": {"carriers": "holes"}, "method": {"name": "Boltzmann equation at a constant relaxation time, on HSE06's bands with spin–orbit coupling, as our own script fitted them to its levels and r²SCAN's", "program": "The DFT code and BoltzTraP2 26.3.1", "known_error": "In our tests on 16 doped crystals with gaps under 1 eV in r²SCAN, it missed 66 measured coefficients by 20 μV/K in the median, and nine in ten by under 70. Our checks add no k-points between the lines that a note describes, so a value can occasionally be off by several times what they show, above all where many bands cross near an edge, as in a supercell."}, "notes": ["Each mass is that of one parabolic band with as many holes and the same conductivity or Seebeck coefficient. Those are of the holes alone, and count the undoped crystal's own among them.", "The values without an axis are for grains of all orientations side by side.", "While one sign of carrier conducts, the coefficient depends on how the relaxation time changes with energy, and not on its length. The second set of values has scattering in proportion to the density of states, which in doped crystals missed measurements by more, nearly always falling short, and sometimes had the wrong sign.", "The highest power factor is sought among the dopings of 10¹⁷ to 10²¹ per cm³ that give the coefficient the carriers' own sign, and leave the Fermi level within 0.5 eV of the gap.", "Doping only moves the Fermi level in the static crystal's bands, which is crude at 10²¹ per cm³. Phonon drag and polarons are left out, and whether the crystal can be so doped or so heated isn't calculated.", "The remaining notes are on the crystal's structure and ground state.", "Without spin–orbit coupling, a narrow gap in r²SCAN+rVV10 of a compound of Sb, Te, Hg or Tl can be too wide as well as too narrow."], "caution": "Some of these results are doubtful; see the notes after them.", "values": {"net_doping_per_cm3": [1e+18, 1e+19, 1e+20, 1e+21], "seebeck_coefficient_microvolt_per_K": {"300 K": [402, 212, 71, null], "600 K": [495, 300, 127, null], "900 K": [437, 354, 173, null]}, "seebeck_coefficient_with_scattering_by_density_of_states_microvolt_per_K": {"300 K": [353, 166, 38, null], "600 K": [441, 246, 82, null], "900 K": [473, 296, 117, null]}, "seebeck_coefficient_by_axis_microvolt_per_K": {"a": {"300 K": [402, 212, 72, null], "600 K": [497, 302, 130, null], "900 K": [438, 356, 175, null]}, "c": {"300 K": [395, 204, 50, null], "600 K": [471, 274, 89, null], "900 K": [413, 312, 123, null]}}, "conductivity_over_relaxation_time_1e18_per_ohm_m_s": {"300 K": [0.072, 0.71, 6.6, null], "600 K": [0.068, 0.67, 6.3, null], "900 K": [0.075, 0.63, 5.9, null]}, "conductivity_over_relaxation_time_by_axis_1e18_per_ohm_m_s": {"a": {"300 K": [0.1, 0.99, 9.2, null], "600 K": [0.094, 0.94, 8.8, null], "900 K": [0.11, 0.89, 8.4, null]}, "c": {"300 K": [0.017, 0.17, 1.3, null], "600 K": [0.014, 0.14, 1.1, null], "900 K": [0.013, 0.11, 0.89, null]}}, "undoped_seebeck_coefficient_microvolt_per_K": {"600 K": 7, "900 K": 2}, "undoped_seebeck_coefficient_with_scattering_by_density_of_states_microvolt_per_K": {"600 K": 694, "900 K": 483}, "undoped_seebeck_coefficient_by_axis_microvolt_per_K": {"a": {"600 K": 2, "900 K": 0}, "c": {"600 K": null, "900 K": null}}, "undoped_conductivity_over_relaxation_time_1e18_per_ohm_m_s": {"600 K": 0.001, "900 K": 0.039}, "undoped_conductivity_over_relaxation_time_by_axis_1e18_per_ohm_m_s": {"a": {"600 K": 0.0014, "900 K": 0.056}, "c": {"600 K": 0.0002, "900 K": 0.0067}}, "undoped_carriers_of_each_sign_per_cm3": {"600 K": 8100000000000000.0, "900 K": 3.6e+17}, "fermi_level_below_the_valence_band_top_eV": {"300 K": [-0.05, 0.01, 0.15, null], "600 K": [-0.17, -0.04, 0.13, null], "900 K": [-0.3, -0.12, 0.1, null]}, "conductivity_mass_in_electron_masses": {"300 K": [0.39, 0.39, 0.43, null], "600 K": [0.42, 0.42, 0.45, null], "900 K": [0.45, 0.45, 0.48, null]}, "seebeck_mass_in_electron_masses": {"300 K": [0.49, 0.49, 0.52, null], "600 K": [0.51, 0.51, 0.53, null], "900 K": [0.53, 0.53, 0.54, null]}, "highest_power_factor_over_relaxation_time_1e10_W_per_m_K2_s": {"300 K": 3.7, "600 K": 10, "900 K": 18}, "doping_at_that_power_factor_per_cm3": {"300 K": 3e+19, "600 K": 9e+19, "900 K": 2e+20}, "seebeck_coefficient_at_that_power_factor_microvolt_per_K": {"300 K": 130, "600 K": 137, "900 K": 135}, "gap_of_these_bands_eV": 0.94}, "structure": {"origin_choice": 2, "cell": {"a": 7.109, "c": 8.662}, "sites": [["Ba", "2a", 0.25, 0.25, 0], ["Sr", "2b", 0.25, 0.25, 0.5], ["Te", "8m", 0.1113, 0.8887, 0.2623]], "relaxed_in": "r²SCAN+rVV10", "starting_structure": "a calculated one from the Alexandria database"}, "ground_state": {"method": "r²SCAN+rVV10", "program": "dft", "energy_above_hull_meV_per_atom": 14, "magnetic_order": "none"}, "notes_on_the_results": {"notes": ["The bands are r²SCAN's, corrected by a fit to HSE06's own levels at 34 k-points. Near the edges the fit misses a point that is left out of it by about 2 meV, on average.", "The bands have a gap of 0.94 eV, against a gap of 0.60 eV in r²SCAN with spin–orbit coupling. HSE06 was made self-consistent on a thin k-mesh, which can widen a narrow gap by about 0.05 eV.", "Within 0.3 eV of their top, the valence bands have maxima at Γ (one valley).", "The sums count the calculated bands' states within 1.2 eV of the band edges, with BoltzTraP2's limit on the Fermi function's argument (fd._FD_XMAX) set to 60. For the second set, our script finds the mean squared velocity at each energy in bins of 0.005 meV, on up to eight randomly shifted k-meshes.", "BoltzTraP2 interpolated the bands from 451 k-points that symmetry leaves distinct, and misses further points near the edges by about 2 meV. The crystal's lattice planes lie up to 8.7 Å apart, so each k-point near a band edge was put on a line of 12 across the zone, at right angles to those planes. As a check, the sums were repeated with lines of half as many, and with a Fourier series that is smoother from one line to the next, each time with other random shifts. That changes the given tables of Seebeck coefficients and conductivities by 4% or less, with a coefficient's size taken as at least 86 μV/K and at most 500. Any that it changes by over 5%, or doesn't give, is null, as is an axis's coefficient wherever its conductivity is. So is any mass or power factor that rests on one, or itself changes by over 10%, or whose best doping isn't settled.", "The undoped crystal's own electrons and holes change the coefficient by 10 μV/K or more up to 10¹⁸ per cm³ at 900 K, and the second set's often at heavier doping and lower temperature too. Those values hang on the gap, and on giving electrons and holes the same relaxation time.", "The undoped values hang on the gap, and the coefficient above all on the assumption that electrons and holes have the same relaxation time. At 600 K they hold only for a perfect crystal, since a real one's defects can outnumber so few carriers. At 300 K so few carriers cross the gap that they aren't given.", "A Seebeck coefficient is also null where the Fermi level would lie over 0.5 eV beyond the gap, which wasn't calculated."]}, "run_times": {"this_property": ["r²SCAN single point, 2 runs (12 atoms): 10 s (36 k-points) and 16 s (96 k-points) on 4 vCPUs (AMD EPYC).", "r²SCAN single point with band energies (12 atoms, 54 k-points, bands at 39 k-points): 12 s on 16 vCPUs (AMD EPYC).", "r²SCAN single point with band energies (12 atoms, 54 k-points, bands at 10 k-points): 14 s on 4 vCPUs (AMD EPYC).", "r²SCAN+SOC single point with band energies, 9 runs (12 atoms, 48 k-points): from 10 s (bands at 4 k-points) to 75 s (bands at 78 k-points) on 16 vCPUs, summing to 5.5 min.", "Gaussian-process model of a hybrid's correction to the bands, 3 runs: 1 to 2 s each on 4 vCPUs (AMD EPYC), summing to 4 s.", "HSE06+SOC single point with band energies, 2 runs (12 atoms, 8 k-points, light settings): 2.4 min (bands at 12 k-points) and 3.1 min (bands at 18 k-points) on 32 vCPUs (Intel Xeon).", "r²SCAN+SOC single point with band energies, 2 runs (12 atoms, 48 k-points): 84 s (bands at 71 k-points) and 1.8 min (bands at 72 k-points) on 16 vCPUs (Intel Xeon).", "BoltzTraP2, band interpolation and Boltzmann transport, 3 runs (12 atoms, 7 bands): from 7 s (451 irreducible k-points) to 9 s (394 irreducible k-points) on 4 vCPUs (AMD EPYC), summing to 24 s.", "BoltzTraP2, band interpolation and search for valleys (12 atoms, 7 bands, 314 irreducible k-points): 4 s on 4 vCPUs (AMD EPYC).", "Together these used 5.4 vCPU-hours."]}}